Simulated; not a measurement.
{"formula": "Cd5SeS4", "space_group": "R3m", "property": "point defect", "of": {"defect": "S on Cd's site", "site": ["Cd", "3a", 0, 0, 0.7976]}, "method": {"name": "r²SCAN+rVV10 supercell at one k-point, searched from several starting structures in PBEsol, corrected for its size, and set against HSE06's band edges", "program": "VASP 6.6.1, with our DFT code for the band edges and the permittivity, and pydefect 0.10.1 for the correction", "known_error": "This sort of defect wasn't checked systematically, but donors' levels deeper than 0.1 eV were 0.4 eV from measured ones on average, and anion vacancies' 0.6 eV; formation energies were 0.5 eV off for Schottky and Frenkel pairs, nearly all in halides, and a like calculation of neutral oxygen vacancies was 0.8 eV off."}, "notes": ["The remaining notes are on the crystal's structure and ground state.", "The gap in r²SCAN+rVV10 is typically 20 to 30% too narrow, by our tests."], "caution": "Some of these results are doubtful; see the notes after them.", "structure": {"cell": {"a": 4.171, "c": 51.133}, "sites": [["Cd", "3a", 0, 0, 0], ["Cd", "3a", 0, 0, 0.1965], ["Cd", "3a", 0, 0, 0.3987], ["Cd", "3a", 0, 0, 0.5955], ["Cd", "3a", 0, 0, 0.7976], ["Se", "3a", 0, 0, 0.6471], ["S", "3a", 0, 0, 0.0494], ["S", "3a", 0, 0, 0.2461], ["S", "3a", 0, 0, 0.4483], ["S", "3a", 0, 0, 0.8472]], "relaxed_in": "r²SCAN+rVV10", "starting_structure": "a calculated one from the Alexandria database"}, "values": {"host_band_gap_eV": 1.71, "stable_charges": [1, 0, -1, -2], "further_charges_may_be_stable": true, "transition_levels": [{"charges": "+1/0", "above_valence_band_eV": 0.38, "below_conduction_band_eV": 1.33}, {"charges": "0/-1", "above_valence_band_eV": 1.33, "below_conduction_band_eV": 0.38}, {"charges": "-1/-2", "above_valence_band_eV": 1.54, "below_conduction_band_eV": 0.18}], "formation_energy_with_fermi_level_at_valence_band_top_eV": {"+2": 2.08, "+1": 1.9, "0": 2.28, "-1": 3.61, "-2": 5.15}, "formation_energy_with_fermi_level_in_mid_gap_eV": 2.28, "growth_for_these_energies": {"favours_the_defect": "most", "chemical_potentials_from_elements_at_0_K_eV": {"S": -0.12, "Cd": -1.45}, "in_equilibrium_with": ["the phases into which the crystal would decompose, in its place", "elemental Se", "solid CdS from the Materials Project"]}, "opposite_growth": {"chemical_potentials_from_elements_at_0_K_eV": {"S": -1.57, "Cd": 0.0}, "in_equilibrium_with": ["the phases into which the crystal would decompose, in its place", "elemental Cd", "solid CdSe from the Materials Project"], "adds_to_formation_energy_eV": 2.91}, "unpaired_electrons": {"+1": 1, "0": 0, "-1": 1, "-2": 0}, "capture_of_a_carrier": {"charge_before": 1, "captures": "electron", "zero_phonon_line_eV": 1.33, "relaxation_energy_eV": 0.53, "mean_phonon_energy_meV": 21, "huang_rhys_factor": 25.7, "classical_barrier_to_nonradiative_capture_eV": 0.3, "emission_peak_if_radiative_eV": 0.8, "emission_width_at_300_K_eV": 0.4}}, "ground_state": {"method": "r²SCAN+rVV10", "program": "our DFT code", "energy_above_hull_meV_per_atom": 7, "magnetic_order": "none"}, "notes_on_the_results": {"notes": ["Charges from +4 to −2 were calculated, in a supercell of 70 atoms whose images lie 11.0 Å apart. There, at one k-point, VASP relaxed 27 defect structures with PBEsol, and then, with r²SCAN+rVV10, the best at each charge that the defect held. A relaxation stops, often at its first step in the second functional, once it is predicted to gain under 4 meV more in the first or 8 meV in the second, and that gain is counted. One that runs out of steps may have up to 50 meV left. The size correction (after Kumagai and Oba) uses a static permittivity of 9.1 to 9.2 by axis. Of three sites it is on the one that is lowest at a charge of +4, by 0.14 and 0.41 eV in PBEsol. Its other charges were started only there, and on another site its levels may differ. Of the five sites that Cd has, only three were calculated.", "Aligned by the mean electrostatic potential, HSE06's valence-band top lies 0.30 eV below r²SCAN+rVV10's, and its conduction-band bottom 0.26 eV above r²SCAN+rVV10's, whose gap is 1.15 eV with the supercell's settings. Unless it is said below, a deep level stays put while those edges move, so its depth changes by that edge's shift.", "At a charge of +1, with one unpaired electron and 76% of the atoms' spin on three S, it has 2 S at 2.09 Å, where Cd had 4 S at 2.54 Å, and lies 0.5 Å off the site. At a charge of 0, it has 3 S at 2.19 to 2.69 Å, where Cd had 4 S at 2.54 Å, and lies 0.9 Å off the site. At a charge of −1, with one unpaired electron and 59% of the atoms' spin on one S, it has 1 S at 2.08 Å, where Cd had 4 S at 2.54 Å, and lies 1.2 Å off the site. At a charge of −2, it has 1 S at 2.17 Å and 2 Cd at 2.58 to 2.64 Å, where Cd had 4 S at 2.54 Å, and lies 1.9 Å off the site, and one S atom has moved 1.2 Å away from the defect's site.", "These energies put the crystal 7 meV per atom above its competing phases, which is within the functional's error, so the chemical potentials are those at which those phases coexist.", "At a charge of +1 the defect can capture an electron from the conduction-band bottom, which frees 1.33 eV. The atoms then move, by 5.3 amu^½ Å in mass-weighted distance, and give 0.53 eV to phonons, so the emission peaks at 0.80 eV. Of that relaxation, 0.10 eV is the correction for the cell's size, mostly for the ions' polarisation beyond it. The motion and its forces are only those within the cell. By the forces that set off that motion, the phonons' mean energy is 21 meV, and so the Huang–Rhys factor is 26. That makes the band 0.25 eV wide at half its height in the cold, and 0.40 eV at 300 K. The two states' parabolas cross 0.30 eV up, which is the classical barrier to capture without light. Any error in HSE06's gap passes into these energies. Stiff modes rule the phonons' mean energy, so the Huang–Rhys factor is a lower bound. In our tests in GaN, this method's emission peaks were 0.15 to 0.9 eV too low.", "So near the conduction-band bottom, and at so high a charge, (−1/−2) may not lie in the gap at all, given the error of the correction for the cell's size.", "A separate search, for the crystal's doping limits, found this defect lower, with a formation energy at the valence-band top of 1.50 eV at a charge of +2 and 1.53 eV at +1, though perhaps on another site. So a stable charge or a level may be missing or wrong here.", "The level (−1/−2) lies inside r²SCAN's own conduction band, and would leave the gap if it moved with that edge to HSE06's. The charge −1 is stable by only 0.10 eV, which is within this method's error, so it may not be stable at all. Places off the site weren't searched at a charge of +4, and so small an ion may lie lower at one. Only the nearest neighbours are listed, so longer bonds may be left out."]}, "run_times": {"this_property": ["Our DFT code, r²SCAN single point, 2 runs (10 atoms): 5 s (49 k-points) and 12 s (196 k-points) on 4 vCPUs (Intel Xeon).", "Our DFT code, r²SCAN single point with band energies, 3 runs (10 atoms): from 11 s (100 k-points, bands at 4 k-points) to 26 s (49 k-points, bands at 3 k-points) on 4 vCPUs (Intel Xeon), summing to 53 s.", "Our DFT code, HSE06 single point (10 atoms, 100 k-points): 60 s on 16 vCPUs (Intel Xeon).", "Our DFT code, r²SCAN DFPT Γ-point phonons, permittivity and Born charges with their ground state (10 atoms, 121 k-points, 864-point k-mesh for the field's response in a reduced basis): 24 min on 16 vCPUs (Intel Xeon).", "pydefect, finite-size charge corrections, 26 runs: 2 to 4 s each on 4 vCPUs, summing to 72 s.", "Its runs, timed or not, include those on the perfect crystal, and any on an element, but not those behind its hull of competing phases."]}}